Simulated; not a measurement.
{"formula": "CaCo4Ga8", "space_group": "I4/mmm", "property": "magnetocrystalline anisotropy and orbital moments", "method": {"name": "r²SCAN with spin–orbit coupling, in the projected form, by second variation, summed by tetrahedra, without the spins' canting", "program": "dft", "known_error": "On 20 ferromagnetic metals in our tests, given their measured structures and orders, it had the measured easy direction for 16 and the anisotropy constant within a factor of two for 10, but another order can reverse its sign. r²SCAN has no unique form for spins that can tilt. On 60 random magnets with small cells, in the DFT code but with smearing, older PAW data and coarser k-meshes, the spin–orbit part in its multicollinear form, which we trust less, differed from the projected form's by a median of 21%, and had the other sign for 6."}, "notes": ["The anisotropy is for 0 K, and includes the dipolar energy. We haven't tested the orbital moments against measurements.", "The remaining notes are on the crystal's structure and ground state.", "r²SCAN puts the magnetic metals Cr, Fe and Co too low in energy beside many of their compounds, so one that has been made can seem unstable, most of all where that element is among its competing phases.", "r²SCAN can give a metal moments that are too large, or that the real one lacks, and can choose the wrong order."], "caution": "The crystal's structure or ground state is in some doubt; see the notes after the results.", "values": {"anisotropy_constant_MJ_per_m3": 0.22, "anisotropy_energy_meV_per_magnetic_atom": 0.063, "easy_axis": "c", "direction_is_clear_of_the_k_point_error": true, "orbital_moments_μB": {"spins along c": {"Co": 0.064}, "spins along a": {"Co": 0.065}}}, "structure": {"cell": {"a": 8.492, "c": 5.171}, "sites": [["Ca", "2a", 0, 0, 0], ["Co", "8f", 0.25, 0.25, 0.25], ["Ga", "8i", 0.3391, 0, 0], ["Ga", "8j", 0.2668, 0.5, 0]], "relaxed_in": "r²SCAN", "starting_structure": "a calculated one from the Alexandria database"}, "ground_state": {"method": "r²SCAN", "program": "dft", "energy_above_hull_meV_per_atom": 49, "magnetic_order": "antiferromagnetic"}, "notes_on_the_results": {"notes": ["In the calculated order, spins are opposed in all of the Co–Co pairs at 2.59 Å. The real crystal's pattern can be another.", "Spin–orbit coupling is added to the collinear state by second variation. In r²SCAN the spin moments within atomic spheres are Co ±1.17 μB.", "The easy axis is c. Spins at right angles to it, along a, cost 0.063 meV per magnetic atom more, so K = 0.218 MJ/m³, to within about 0.015 from the k-points and how they are summed.", "In meV per magnetic atom, the energy along a less that along c is made of +0.067 from spin–orbit coupling in second variation with smearing, +0.004 from removing the smearing and −0.008 from the dipolar fields between the atoms (without a sample's shape). Half the change in each element's spin–orbit energy is Ca −0.001, Co +0.050, Ga +0.019. That splits what two elements cause together equally between them, and would add up to the first part if second order were exact.", "Orbital moments are means over a site's atoms, projected on orthogonalised (Löwdin) atomic orbitals, in second variation, and positive where parallel to the atom's spin.", "The dipolar part is summed over the spin density of the run without spin–orbit coupling. It leaves out each atom's field on itself, taking an atom to be all the points that lie nearest to it. With touching spheres as the atoms, it would be −0.007 meV per magnetic atom, in place of −0.008.", "In its projected form, r²SCAN sees the spin density only along the direction that is being tested, so a tilt of the spins away from that direction has no exchange field. Symmetry lets the spins cant when they lie along some of these directions. The projected form leaves out the energy of that canting, which can exceed the whole anisotropy, and reverse its sign.", "The finest k-mesh has 864 points. The directions' energies are summed on it by tetrahedra, which have no smearing but converge more slowly with the k-mesh. The density, the spin and orbital moments and the elements' shares have a Gaussian smearing of 0.1 eV. The PAW data and the cutoff, of 561 eV, are the defaults of the DFT code.", "The remaining notes are on the crystal's structure and ground state.", "Against the structure on which the magnetic orders were first compared, the lowest one's relaxation strains the crystal by up to 3.0% and shifts atoms by up to 0.06 Å."]}, "run_times": {"this_property": ["r²SCAN single point (26 atoms, 108 k-points, spin-polarised): 37 s on 8 vCPUs (Intel Xeon).", "NumPy and SciPy, dipolar sum over the spin density: 9 s on 8 vCPUs (Intel Xeon).", "r²SCAN single point with force-theorem magnetic anisotropy, continued from the converged state (26 atoms, 108 k-points, 864-point k-mesh for the non-self-consistent bands, spin-polarised): 7.8 min on 8 vCPUs (Intel Xeon).", "Together these used 68 vCPU-minutes."]}}